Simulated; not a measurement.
{"molecule": "Al(CF3)2", "what": "The cross section and rate for the ionisation of bis(trifluoromethyl)aluminium by electrons, with its polarisability, in the gas", "formula": "C2AlF6", "ligands": {"CF3": "trifluoromethyl"}, "about": "Each species is calculated as one molecule in vacuum, in its lowest form found. Molecules are chosen to fill series, and some have never been made.", "series": ["The ions of M(CF3)2, in the gas", "The ions of Al(CF3)X, in the gas", "The ions of AlX2, in the gas", "The ions of AlH₂₋ₙ(CF3)ₙ, in the gas", "The ions of AlMe₂₋ₙ(CF3)ₙ, in the gas", "The ions of Al(CF3)ₙ, in the gas", "The ions of Al(CF3)₂₋ₙClₙ, in the gas"], "method": {"structure": "The lowest form found of the neutral, a doublet, from starts that the learned potential OrbMol-v2 proposed. It was relaxed in ωB97X-D3(BJ), in PySCF.", "cross_section": "The binary-encounter-Bethe (BEB) model of Kim and Rudd (Phys. Rev. A 50, 3954), a formula with no fitted constant, on the binding and kinetic energies of Hartree–Fock orbitals from PySCF 2.15.1. Those are in def2-TZVP. The level with the largest share (96%) of the orbital that ωB97X-D3(BJ)'s ion lacks is moved to ωB97M-V's vertical ionisation energy, as is any that lies above that, and the others keep Hartree–Fock's energies, which are often too deep. The rates depend strongly on those levels, so they're rougher than the peak. It's the total over all the ions that a collision gives, but leaves out excitation followed by autoionisation. Orbitals of like energies are listed together. Atoms beyond Ne have that basis uncontracted, and SBKJC core potentials, after Huo and Kim (Chem. Phys. Lett. 319, 576). Ionisation from those cores is left out.", "on_G₀W₀'s_levels": "The same sum, on ωB97X-D3(BJ)'s orbitals in that basis, with their binding energies from PySCF's G₀W₀ (density-fitted, by analytic continuation), and with no level moved. Each estimates a band of the photoelectron spectrum, without spin–orbit coupling, though beyond about 20 eV a real band often breaks up into satellites. Levels that DFT puts deeper than 40 eV only keep DFT's energies, and are marked so. A level's make-up is Löwdin's, in the free atoms' orbitals. Each spin has levels of its own, which only roughly stand for the ion's multiplets.", "dipole_and_polarisability": "ωB97M-V without its VV10 term, in PySCF, with all electrons in x2c-TZVPPall and diffuse functions. The polarisability is the electronic part alone, from the dipole in small static fields."}, "checks_against_measurements": ["On 13 measured peak cross sections of main-group molecules (etchants, CO2 and halides of Si, Ga, Ge and Sn), BEB on Hartree–Fock's levels is off by a mean of 1.54 Å² (20.6%), and it misses the limits that were set beforehand (20% in values, 50% in their differences, and 85% of those with the right sign). Its mean signed error is -9.8%, and its largest is 3.71 Å². Its differences between related molecules are 38% off, and 10 of the 11 that are clearly not zero have the right sign. On those 13, BEB on G₀W₀'s levels is off by 22.7%, and misses the limits too. On 7 more (alcohols, oxides of nitrogen and C2H2), which are too few to judge, the two are off by 12.5% and 20.6%, or 16.1% and 19.5% with a rough value for SiMe4.", "The rates, and the cross sections away from the peak, aren't checked.", "On 240 measured photoelectron bands up to 20 eV, of 50 small closed-shell molecules with no metal (matched in order), G₀W₀ is off by a mean of 0.24 eV (1.6%) and at most 1.0 eV, which passes the limit of 3% that was set beforehand. On 58 measured first bands of closed shells, many with heavy atoms, G₀W₀ is off by a mean of 0.15 eV (1.3%) and at most 0.5 eV, which passes the limit of 3% that was set beforehand. Radicals' aren't checked.", "On 16 measured polarisabilities (of hydrides, halides, three metallocenes and OsO4), ωB97M-V is off by a mean of 0.31 Å³ (3.6%), which passes the limit of 6% that was set beforehand, as do its trends. It had no case like this one, so this counts as unchecked."], "vertical_ionisation_energy_eV": {"ωB97M-V": 9.02, "PBE0-D3(BJ)": 9.12, "r²SCAN-D4": 9.01, "B2GP-PLYP-D3(BJ)": 9.16, "CCSD(T)": 9.17}, "Hartree–Fock_orbitals_[binding_eV,kinetic_eV,electrons]": [[10.1, 21.5, 1, "moved to the ionisation energy"], [12.6, 58.3, 1], [13.2, 61.6, 1], [14.7, 53.9, 1], [15.5, 51.7, 1], [17.7, 93.3, 6], [18.0, 90.5, 6], [19.2, 84.7, 8], [21.8, 68.2, 3], [22.0, 75.0, 7], [22.3, 61.4, 2], [26.1, 77.9, 4], [44.2, 105.5, 8], [46.7, 92.0, 4], [312.4, 436.5, 4], [716.6, 1013.4, 12]], "BEB_cross_section_Å²": {"10 eV": 0.105, "12 eV": 0.32, "15 eV": 0.701, "20 eV": 1.68, "30 eV": 4.77, "50 eV": 8.42, "70 eV": 10.0, "100 eV": 10.7, "200 eV": 9.84, "500 eV": 6.51, "1000 eV": 4.15}, "its_peak": {"eV": 112, "Å²": 10.8}, "BEB_rate_coefficient_for_Maxwellian_electrons_m³_per_s": {"kT = 2 eV": {"value": 1.6e-16, "with_the_methods'_highest_and_lowest_ionisation_energies": [1.4e-16, 1.6e-16]}, "kT = 3 eV": {"value": 1.1e-15, "with_the_methods'_highest_and_lowest_ionisation_energies": [1.1e-15, 1.1e-15]}, "kT = 5 eV": {"value": 7.6e-15, "with_the_methods'_highest_and_lowest_ionisation_energies": [7.4e-15, 7.6e-15]}, "kT = 10 eV": {"value": 4.8e-14, "with_the_methods'_highest_and_lowest_ionisation_energies": [4.8e-14, 4.8e-14]}}, "on_G₀W₀'s_levels": {"G₀W₀_levels_[binding_eV,kinetic_eV,electrons,make-up]": [[9.5, 25.9, 1, "43% Al 3p, 30% Al 3s"], [11.5, 64.8, 1, "43% F 2p, 26% C 2p"], [11.9, 67.1, 1, "46% F 2p, 25% C 2p"], [13.4, 59.1, 1, "53% F 2p, 26% Al 3s"], [14.1, 55.8, 1, "52% F 2p, 33% Al 3s"], [15.2, 96.2, 4, "100% F 2p"], [15.7, 91.6, 8, "98% F 2p"], [16.8, 85.1, 8, "99% F 2p"], [19.1, 61.3, 2, "63% F 2p, 28% C 2p"], [19.8, 62.5, 3, "62% F 2p, 26% C 2p"], [19.9, 76.2, 7, "75% F 2p"], [23.3, 81.6, 4, "56% F 2p, 21% C 2s"], [37.9, 106.0, 8, "83% F 2s"], [40.4, 90.4, 4, "69% F 2s"], [285.9, 435.9, 4, "100% C 1s", "DFT's"], [674.8, 1012.8, 12, "100% F 1s", "DFT's"]], "BEB_cross_section_Å²": {"10 eV": 0.0409, "12 eV": 0.23, "15 eV": 0.688, "20 eV": 2.36, "30 eV": 6.24, "50 eV": 10.4, "70 eV": 12.1, "100 eV": 12.8, "200 eV": 11.5, "500 eV": 7.53, "1000 eV": 4.77}, "its_peak": {"eV": 106, "Å²": 12.8}, "BEB_rate_coefficient_for_Maxwellian_electrons_m³_per_s": {"kT = 2 eV": 1.4e-16, "kT = 3 eV": 1.2e-15, "kT = 5 eV": 9.4e-15, "kT = 10 eV": 6.1e-14}, "agreement": "Its first level, at 9.51 eV, is 5% above ωB97M-V's vertical ionisation energy. Its peak is 19% above that on Hartree–Fock's levels, and its rate at kT = 3 eV is 8% above theirs."}, "in_ωB97M-V": {"dipole_moment_D": 3.04, "mean_polarisability_Å³": 9.74}, "atoms_in_ωB97X-D3(BJ)_Å": "Al 0.000 0.000 0.000; F 1.107 2.471 0.899; C 0.275 2.028 -0.076; F -0.912 2.668 0.107; F 0.778 2.484 -1.247; F 0.926 -0.702 2.572; C -0.273 -0.614 1.935; F -0.861 -1.828 2.058; F -1.029 0.253 2.651", "run_times": ["ωB97X-D3(BJ) relaxations of a neutral species, with its vibrations, and its single points in four functionals and with spin–orbit coupling, and its ions at that structure, its Hartree–Fock orbitals and its dipole in small fields, in PySCF (9 atoms): 783 s on 8 vCPUs (AMD EPYC).", "ωB97X-D3(BJ) single points of a neutral and its cation, with the neutral's Hartree–Fock orbitals and G0W0 levels, in PySCF (9 atoms): 117 s on 8 vCPUs (Intel Xeon)."]}